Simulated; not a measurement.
{"formula": "SrO", "space_group": "Fm-3m", "property": "self-trapping of a carrier as a small polaron", "of": {"carrier": "electron"}, "method": {"name": "r²SCAN supercell at one k-point, searched from several distortions in PBEsol, with the carrier's self-interaction avoided by taking its energy from an orbital of the distorted, neutral cell and its forces from a run with a twentieth of it", "program": "VASP 6.6.1, with our DFT code for the permittivities", "known_error": "In 34 cases in oxides and halides, of which only three were free holes, it agreed with measurement on whether a carrier traps itself."}, "notes": ["A starting distortion around a single atom was calculated for Sr, and for no other element.", "The remaining notes are on the crystal's structure and ground state.", "The gap in r²SCAN is typically 20 to 30% too narrow, by our tests."], "caution": "The crystal's structure or ground state is in some doubt; see the notes after the results.", "structure": {"cell": {"a": 5.16}, "sites": [["Sr", "4a", 0, 0, 0], ["O", "4b", 0.5, 0.5, 0.5]], "relaxed_in": "r²SCAN", "starting_structure": "a measured one from the Crystallography Open Database"}, "values": {"trapping_energy_eV": 0.0}, "ground_state": {"method": "r²SCAN", "program": "our DFT code", "energy_above_hull_meV_per_atom": 0, "magnetic_order": "none"}, "notes_on_the_results": {"notes": ["The supercell has 54 atoms, and its images lie 10.9 Å apart. In that cell, at one mean-value k-point, away from Γ, VASP relaxed two starting distortions with PBEsol, in which none bound the electron, and then the likeliest of them with r²SCAN. In r²SCAN, at that k-point, the undistorted cell's lowest empty orbital is 95% on Sr and 5% on O, counting only what lies within spheres about the atoms, which would miss much of it if it is s-like.", "No self-trapped electron was found. From the likeliest starting structure it spread too far to count as localised in both functionals, even when the forces that it exerts on the atoms were artificially increased. So the trapping energy is given as 0. A large polaron, wider than the cell, isn't ruled out.", "The remaining notes are on the crystal's structure and ground state.", "Learned potentials relaxed some other structures of this formula and put them higher, and DFT didn't calculate them, so one may still be lower."]}, "run_times": {"this_property": ["Our DFT code, r²SCAN single point (2 atoms, 7×7×7 k-mesh): 2 s on 4 vCPUs (AMD EPYC).", "Our DFT code, r²SCAN DFPT Γ-point phonons, permittivity and Born charges with their ground state (2 atoms, 7×7×7 k-mesh, 7×7×7 k-mesh for the density and further k-points of its own for the field's response): 7 s on 4 vCPUs (AMD EPYC).", "pydefect, finite-size charge corrections: 2 s on 4 vCPUs (Intel Xeon)."]}}